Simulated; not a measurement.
{"formula": "NiTe", "space_group": "P6_3/mmc", "property": "magnetic ground state among collinear orders", "method": {"name": "r²SCAN", "program": "dft", "known_error": "On metals of V to Ni other than oxides and halides in our tests, it told rightly whether a magnet has a net moment or is an antiferromagnet in 82 of 96, made strong magnets' net moments 14% too large on average, and gave moments to 13 of 22 that have no magnetic order. Its competing phases and elements may have used any of our builds. Put on one zero, their energies agreed within 0.13 meV per atom in nine of ten, but about one magnetic run in fifty ended in another state."}, "notes": ["The moments are spins alone, and a site's is that within a sphere whose radius is about 0.4 of its atom's shortest bond.", "The values with spin–orbit coupling rest on a further run, with no atom moved and the spins started along c. All the others leave it out.", "A real form can lie above another if it is made at high pressure or temperature. DFT can also misrank two forms, as r²SCAN puts rutile above anatase, and hcp Co above bcc.", "Plain r²SCAN's moments in the antiferromagnetic metals that we tested were about right where the measured ones are large, but 1 to 2 μB too high where those are about 2 μB or less. Plain r²SCAN also gives moments, small or large, to many metals that have no magnetic order."], "caution": "Some of these results are doubtful; see the notes after them.", "structure": {"cell": {"a": 4.007, "c": 5.321}, "sites": [["Ni", "2a", 0, 0, 0], ["Te", "2c", "1/3", "2/3", 0.25]], "relaxed_in": "r²SCAN", "starting_structure": "a calculated one from the Materials Project"}, "values": {"magnetic_order": "antiferromagnetic", "kind_of_order_is_decided_in_this_method": false, "net_moment_μB_per_formula_unit": 0.0, "site_moments_μB": {"Ni": [0.46, -0.46]}, "with_spin_orbit": {"sizes_of_spin_moments_μB": {"Ni": 0.43}}, "without_it_on_the_same_k_points": {"sizes_of_spin_moments_μB": {"Ni": 0.44}}, "list_of_orders": [{"order": "the ground state's order (spins opposed in all of the Ni–Ni pairs at 2.64 Å)", "energy_meV_per_magnetic_atom": -1.0}, {"order": "no moments", "energy_meV_per_magnetic_atom": 0}]}, "ground_state": {"method": "r²SCAN", "program": "dft", "energy_above_hull_meV_per_atom": 46}, "notes_on_the_results": {"notes": ["By their coarse meshes of k-points, the list's energies can be several meV off.", "Another structure of this formula, one built by analogy with a form of NiSe, in space group R3m, lies 42 meV per atom below the crystal.", "The magnetic order is undecided, since the lowest states are too close to rank with confidence. The values are for one of them. Spins are opposed in all of the Ni–Ni pairs at 2.66 Å. The spins form alternating (001) layers, 2.7 Å apart. DFT often gives a metal weak moments that the real one lacks, so this one's may not be real.", "This is the lowest state found from eight collinear starts. The list's distances and energies, per Ni, are from rougher runs with fewer k-points, on the structure relaxed from parallel spins. With the two compared states relaxed and with the full k-points, this state lies 2.5 meV per Ni below the state without moments."]}}